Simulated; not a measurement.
{"formula": "Ba2AgO2Cl2", "space_group": "I4/mmm", "property": "relaxed structure and formation energy", "method": {"name": "r²SCAN", "program": "dft", "known_error": "On oxides and halides in our tests, it missed measured formation enthalpies by 0.07 eV per atom and volumes by 1% on average. Its competing phases and elements may have used any of our builds. Put on one zero, their energies agreed within 0.13 meV per atom in nine of ten, but about one magnetic run in fifty ended in another state."}, "notes": ["A learned potential took the relaxation's first steps, and DFT finished it. No distortion of lower symmetry was looked for, except any that an order of spins or orbitals brings, so the crystal may be unstable against one.", "The hull is built from a list of measured and predicted phases of these elements, in the same method. Most of those were relaxed by a learned potential and then loosely by DFT, which in a few left the potential's cell as it was.", "In our tests the cohesive energies of 22 transition metals missed by 0.4 eV per atom on average, and a compound carries its elements' errors in proportion.", "The states at the Fermi level are averaged over about 0.1 eV.", "The formation energy is relative to fcc Ag, bcc Ba, O₂ molecules and Cl₂ molecules.", "Our list of phases has no other structure of this formula, so none was compared."], "caution": "Some of these results are doubtful; see the notes after them.", "values": {"formation_energy_eV_per_atom": -2.241, "energy_above_hull_meV_per_atom": 0, "cohesive_energy_eV_per_atom": 4.41, "band_gap_eV": 0.0, "states_at_fermi_level_per_eV_per_atom": 0.1, "unenhanced_sommerfeld_coefficient_mJ_per_K2_per_mol_of_atoms": 0.23, "density_g_per_cm3": 5.37, "volume_Å3_per_atom": 21.45, "magnetic_order": "none", "dimensions_of_bonding": 3, "is_polar": false, "nearest_neighbours_Å": {"Ag–O": 2.15, "Ba–O": 2.81, "Ag–Cl": 3.03}, "neighbours": {"Ag": "4 O at 2.15 Å and 2 Cl at 3.03 Å [AgO₄Cl₂ octahedron, uneven bonds]", "Ba": "4 O at 2.81 Å and 5 Cl (4 at 3.27 and 1 at 3.31 Å)", "O": "2 Ag at 2.15 Å (180° apart) and 4 Ba at 2.81 Å", "Cl": "1 Ag at 3.03 Å and 5 Ba (4 at 3.27 and 1 at 3.31 Å)"}, "shortest_distances_of_other_pairs_Å": {"Ag–Ba": 3.53, "Ba–Ba": 3.63}, "lowest_mixture_of_other_formulas": [{"formula": "Ba4OCl6", "space_group": "P6_3mc", "share_of_atoms": 0.524, "formation_energy_eV_per_atom": -2.983, "structure_is_from": "the Materials Project"}, {"formula": "BaAgO2", "space_group": "P4/mmm", "share_of_atoms": 0.286, "formation_energy_eV_per_atom": -1.62, "structure_is_from": "the Materials Project"}, {"formula": "BaAg2O4", "space_group": "I4_1/a", "share_of_atoms": 0.125, "formation_energy_eV_per_atom": -1.074, "structure_is_by_analogy": true}, {"formula": "BaAg6O4", "space_group": "Pnna", "share_of_atoms": 0.066, "formation_energy_eV_per_atom": -0.687, "structure_is_from": "the Materials Project"}], "energy_above_that_mixture_meV_per_atom": -36}, "structure": {"cell": {"a": 4.291, "c": 16.306}, "sites": [["Ag", "2a", 0, 0, 0], ["Ba", "4e", 0, 0, 0.3888], ["O", "4c", 0, 0.5, 0], ["Cl", "4e", 0, 0, 0.1855]], "relaxed_in": "r²SCAN", "before_relaxation": {"source": "a calculated one, made by putting other elements into a structure from the Materials Project or the Crystallography Open Database and relaxing it with the learned potential PET-OMat", "space_group": "I4/mmm", "cell": {"a": 4.331, "c": 16.57}, "sites": [["Ag", "2a", 0, 0, 0], ["Ba", "4e", 0, 0, 0.3886], ["O", "4c", 0, 0.5, 0], ["Cl", "4e", 0, 0, 0.1851]]}}, "notes_on_the_results": {"notes": ["Through its 4 O and 2 Cl, Ag shares faces with 8 Ba, and corners with 4 Ag (Ag–O–Ag 180°) and 2 Ba. Through its 4 O and 5 Cl, Ba shares faces with 4 Ag and 5 Ba, edges with 4 Ba, and corners with 1 Ag and 8 Ba.", "The relaxed crystal is itself among the listed phases, one from Alexandria.", "No lower state came from starting with parallel or opposed spins. The relaxation ended with a net 0.06 μB in its cell of 7 atoms, which counts as only a trace, so the final run had no spin.", "By the formula's charges, there are holes on its Ag or its anions, which r²SCAN may spread too far. So the real crystal may have moments or a gap, as most other salts with such holes do in our calculations."]}, "run_times": {"relaxation_and_ground_state": ["The learned potential PET-MAD, first guess at the structure, which DFT may not use (7 atoms): 14 s on 4 vCPUs (AMD EPYC).", "r²SCAN single point, 9 runs: from 5 s (7 atoms, 147 k-points, light settings) to 15 s (7 atoms, 576 k-points) on 4 vCPUs (Intel Xeon), summing to 79 s.", "r²SCAN single point (14 atoms, 100 k-points, spin-polarised, light settings): 11 s on 16 vCPUs (Intel Xeon).", "r²SCAN relaxation, 2 runs (7 atoms, 243 k-points, spin-polarised, 5 steps): 8 to 9 s each on 16 vCPUs (Intel Xeon).", "r²SCAN single point with band energies (7 atoms, 400 k-points, bands at 157 k-points): 41 s on 4 vCPUs (Intel Xeon).", "Together these used 16 vCPU-minutes."]}}